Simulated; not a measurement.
{"formula": "Sr3LaMn4O10", "space_group": "Pm", "property": "band gap", "method": {"name": "HSE06, without phonons or spin–orbit coupling", "program": "dft", "known_error": "In our tests HSE06 left no gap in two magnets that are measured to have one of about 1 eV or more."}, "notes": ["The calculation keeps the crystal's symmetry, so it could miss a gap that needs orbitals or charges to order, or atoms to pair.", "The remaining notes are on the crystal's structure and ground state.", "r²SCAN+U can choose the wrong magnetic order, or give one to a crystal that really has none."], "caution": "The crystal's structure or ground state is in some doubt; see the notes after the results.", "values": {"band_gap_eV": 0.0, "sizes_of_the_largest_moments_within_atomic_spheres_μB": {"Mn": 3.52}}, "structure": {"cell": {"a": 5.517, "b": 3.931, "c": 10.678, "beta": 89.93}, "sites": [["Sr", "1a", 0, 0, 0], ["Sr", "1a", 0.0866, 0, 0.51], ["Sr", "1a", 0.4999, 0, 0.7754], ["La", "1a", 0.5981, 0, 0.2765], ["Mn", "1b", 0.0231, 0.5, 0.7608], ["Mn", "1b", 0.068, 0.5, 0.2582], ["Mn", "1b", 0.5211, 0.5, 0.0204], ["Mn", "1b", 0.5632, 0.5, 0.5213], ["O", "1a", 0.0781, 0, 0.2477], ["O", "1a", 0.4992, 0, 0.0446], ["O", "1a", 0.5779, 0, 0.5262], ["O", "1a", 0.9988, 0, 0.7453], ["O", "1b", 0.2468, 0.5, 0.9153], ["O", "1b", 0.2913, 0.5, 0.6386], ["O", "1b", 0.3643, 0.5, 0.352], ["O", "1b", 0.7468, 0.5, 0.8682], ["O", "1b", 0.7822, 0.5, 0.1466], ["O", "1b", 0.8455, 0.5, 0.414]], "relaxed_in": "r²SCAN+U (U = 1.7 eV on Mn)", "starting_structure": "a calculated one from the Materials Project"}, "ground_state": {"method": "r²SCAN+U", "program": "dft", "energy_above_hull_meV_per_atom": 1, "band_gap_eV": 0.0, "magnetic_order": "ferrimagnetic", "kind_of_order_is_decided_in_this_method": false}, "notes_on_the_results": {"notes": ["Neither spin has a gap at the Fermi level in HSE06.", "The remaining notes are on the crystal's structure and ground state.", "The ground state's Fermi level lies about 1.1 eV above a gap of about 0.3 eV, with 1 electron between them for every 18 atoms.", "The crystal comes out as a metal with its U, which suits insulators: a U favours moments, and an order of charges or orbitals that would open a gap can be missed."]}, "run_times": {"this_property": ["HSE06 single point with band energies, 2 runs (18 atoms, 72 k-points, bands at 7 k-points, spin-polarised): 2.0 to 2.2 min each on 16 vCPUs (AMD EPYC).", "PBEsol+U single point, 2 runs (18 atoms, 12 k-points, spin-polarised): 12 to 13 s each on 4 vCPUs (AMD EPYC).", "PBEsol+U search for the lowest filling of the orbitals (18 atoms, 12 k-points, spin-polarised, light settings): 16 s on 4 vCPUs (AMD EPYC).", "Together these used 70 vCPU-minutes."]}}